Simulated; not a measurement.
{"formula": "AcNpO4(OH)2", "space_group": "P-1", "property": "refractive index and optical absorption", "method": {"name": "r²SCAN by independent particles, moved to HSE06's gap, without excitons, local fields, phonons or spin–orbit coupling", "program": "dft", "known_error": "In our tests on 54 crystals with direct gaps over 1.2 eV, it missed the refractive index measured below the gap by 3% on average, while Abbe numbers were about a quarter too high, and absorption near the edge was often only half the measured."}, "notes": ["The onsets share the error of HSE06's gap. In our three tests on gaps that end in an empty f level, HSE06 without spin–orbit coupling lay 0 to 1.1 eV above the measured optical gap.", "The remaining notes are on the crystal's structure and ground state.", "Where empty 5f levels set the gap, that in r²SCAN can be far narrower than a hybrid functional's, and we haven't tested it against measurement.", "With spin–orbit coupling a gap in r²SCAN is usually too narrow, so it needn't be nearer the real one than the gap without."], "caution": "Some of these results are doubtful; see the notes after them.", "values": {"refractive_index_at_long_wavelengths": 1.95, "electronic_permittivity": 3.79, "refractive_index_at_589_nm": 2.0, "refractive_index_at_589_nm_by_polarisation": {"at 55° from c": 1.83, "at 27° from a": 2.06, "another way at 55° from c": 2.1}, "birefringence_at_long_wavelengths": 0.254, "birefringence_at_589_nm": 0.276, "abbe_number": 24, "onset_of_direct_absorption_at_1_per_μm_eV": 3.42, "onset_above_band_gap_eV": 0.21, "onset_of_direct_absorption_at_10_per_μm_eV": 4.33, "direct_absorption_at_589_nm_per_μm": 0, "efficiency_of_an_ideal_solar_cell_0.5_μm_thick_by_direct_absorption_percent": 1.3}, "structure": {"cell": {"a": 4.848, "b": 5.799, "c": 5.841, "alpha": 67.05, "beta": 74.42, "gamma": 67.17}, "sites": [["Ac", "1a", 0, 0, 0], ["Np", "1h", 0.5, 0.5, 0.5], ["O", "2i", 0.1078, 0.7324, 0.7235], ["O", "2i", 0.2405, 0.5285, 0.2934], ["O", "2i", 0.4539, 0.1713, 0.7399], ["H", "2i", 0.0662, 0.3115, 0.2787]], "relaxed_in": "r²SCAN", "starting_structure": "a calculated one from the Alexandria database"}, "ground_state": {"method": "r²SCAN", "program": "dft", "energy_above_hull_meV_per_atom": 23, "magnetic_order": "none"}, "notes_on_the_results": {"notes": ["Every transition is moved up by 1.82 eV, which makes the least direct gap 3.26 eV, as in HSE06. The band gap in HSE06 is 3.21 eV, and without phonons nothing is absorbed between the two.", "The transition across r²SCAN's least direct gap, at Γ, is forbidden or nearly so: its Kane energy 2|p|²/m is under 0.01 eV. No transition at that point up to 3.0 eV higher has a mean Kane energy of 1 eV.", "Some polarisation reaches 1 per μm at 3.32 eV, and at 3.99 eV all of them do, a spread of 0.68 eV. The first polarisation lies at 7° from a and the last at 25° from c, 87° apart. In between, the strongest absorption falls back to 1.1 per μm, at 3.66 eV.", "Up to 10 eV, the mean ε₂, smoothed by 0.1 eV, has peaks of 2.8 at 4.8 eV, 3.4 at 7.1 eV and 3.4 at 9.6 eV.", "The shift exceeds the gap that it corrects, so the strength of the absorption near the edge is uncertain. With an empty 5f shell, the real absorption can begin far under HSE06's gap. UO₃'s begins about 1 eV under it (Wei et al., Chem. Sci. 16, 6744, 2025), and uranyl salts absorb from 2.5 eV (Skrodzki et al., Sci. Rep. 8, 11629, 2018), though our HSE06 gives UO₂F₂ a gap of 5.0 eV. If p, d or f levels of Np form a band edge, spin–orbit coupling mixes them, which can brighten a weak or forbidden transition, though not one that parity forbids, and can shrink the spread between polarisations. r²SCAN misplaces the f levels of Np, so the transitions from or to them are unreliable.", "Spin–orbit coupling, which is left out, narrows the least direct gap by 0.31 eV, and may move the onsets by as much. A solar cell's efficiency could be far from this one."]}, "run_times": {"this_property": ["HSE06 single point with band energies (10 atoms, 120 k-points, bands at 6 k-points): 4.8 min on 16 vCPUs (Intel Xeon).", "r²SCAN single point with independent-particle optics, 2 runs (10 atoms, 144 k-points): 41 s (1 k-point for the optics, 38 empty bands) and 21 min (55 empty bands, k·p interpolation between the k-points) on 4 vCPUs (Intel Xeon).", "Together these used 2.7 vCPU-hours."]}}